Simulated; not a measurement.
{"formula": "AuF", "space_group": "P2_1/m", "property": "Bader charges", "method": {"name": "r²SCAN+rVV10, with Bader's analysis of the density", "program": "our DFT code", "known_error": "In our tests on over 100 crystals, our DFT code's and VASP's mean charges of an element differed by 0.01 e in the median, and by about 0.3 e at most, in perchlorates, where our DFT code's match a calculation with all the electrons."}, "notes": ["A Bader charge is not an oxidation state: in a salt it's usually smaller, and in an alloy it also counts how the atoms share the space.", "Our own script averages the atoms' charges, and gives any maximum of the density on a bond between two like atoms of a non-metal or metalloid to those atoms.", "Electrons between the atoms, as in an electride, count as an atom's unless the density has a maximum there.", "The values leave out spin–orbit coupling."], "caution": "The crystal's structure or ground state is in some doubt; see the notes after the results.", "values": {"mean_charges_e": {"Au": 0.6, "F": -0.6}, "mean_basin_volumes_Å3": {"Au": 17.8, "F": 11.4}}, "structure": {"cell": {"a": 3.151, "b": 3.327, "c": 5.586, "beta": 93.24}, "sites": [["Au", "2e", 0.1073, 0.25, 0.3462], ["F", "2e", 0.7275, 0.25, 0.8706]], "relaxed_in": "r²SCAN+rVV10", "starting_structure": "a calculated one from the Open Quantum Materials Database"}, "ground_state": {"method": "r²SCAN+rVV10", "program": "our DFT code", "energy_above_hull_meV_per_atom": 36, "magnetic_order": "none"}, "notes_on_the_results": {"notes": ["The remaining notes are on the crystal's structure and ground state.", "The ground state's bands, in r²SCAN+rVV10, touch or overlap only slightly, and that functional can close a real gap."]}, "run_times": {"this_property": ["Our DFT code, r²SCAN+rVV10 single point with Bader charges (4 atoms, 3,600 k-points): 15 s on 16 vCPUs (AMD EPYC)."]}}